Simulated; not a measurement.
{"formula": "Cu6AlSn", "space_group": "P-6m2", "property": "optical response and colour of a metal", "method": {"name": "r²SCAN", "program": "dft", "known_error": "In our tests on 21 metals, its reflectance near 633 nm missed the measured one by 4 percentage points in the median, but by 19 to 28 in copper, TiN and AuAl₂, and in an earlier test by 38 in VN."}, "notes": ["The spectrum is that of independent particles, without local fields or spin–orbit coupling. The free electrons' damping isn't calculated, but taken as 0.1 eV. The transitions between bands are smeared by 0.1 eV, and their lifetimes, which would smooth peaks and dips, are left out.", "A reflectance is a flat surface's at normal incidence, and the colour is that of its mirror reflection in daylight. They and ε are means over polarisations. The film is free-standing and has that mean ε, and the sunlight is AM1.5G. The sphere is far smaller than the wavelength, and a value for a range is a mean over photon energy. The dip is the lowest clear local minimum from 390 to 750 nm, and its place is only rough.", "r²SCAN puts the filled d bands of Cu too high, so any transitions from them begin too low, in a true metal by some tenths of an eV.", "The lowest plasmon is taken as the first energy at which ε₁ rises through zero with an ε₂ under 2, or under 5 if that zero is sharp. The strongest peak of energy loss can lie far higher. Over 8 eV ε₁ often grazes zero, so the plasmon can be many eV wide, and another zero could have counted. Its energy hasn't been tested against measurement.", "The remaining notes are on the crystal's structure and ground state.", "r²SCAN puts grey tin, the reference for Sn, about 0.1 eV per atom too far below white tin, the metal (against the real difference in Mehl et al., arXiv:2010.07168). So a metal's formation energy can be about 0.1 eV too high for each Sn atom, as our fit to measured intermetallics also finds, with a wide scatter. That changes its energy above the hull only where elemental Sn is a competing phase."], "values": {"unscreened_plasma_energy_of_free_electrons_eV": 7.86, "least_unscreened_plasma_energy_over_polarisations_eV": 7.68, "polarisation_of_plasmon_and_onset": "none, as they are those of the mean ε", "lowest_plasmon_eV": 14.65, "interband_onset_eV": null, "reflectance_percent": {"450 nm": 52, "550 nm": 41, "633 nm": 68, "650 nm": 74}, "permittivity_at_633_nm": {"ε1": -5.5, "ε2": 4.3}, "dip_in_reflectance": {"wavelength_nm": 580, "reflectance_percent": 32}, "interband_ε2": {"0.5 eV": 67, "0.75 eV": 18, "1 eV": 7.5, "1.25 eV": 4.2, "1.5 eV": 3.3, "2 eV": 3.8, "3 eV": 12, "5 eV": 6.9}, "plasmonic_quality_−ε1/ε2_at_633_nm": 1.3, "colour_CIELAB": {"L*": 73, "a*": 8, "b*": -9, "C*": 12}, "sunlight_absorbed_by_an_opaque_piece_percent": 25, "daylight_through_a_10_nm_film_percent": 40, "width_of_hyperbolic_range_eV": 0.0, "absorption_of_a_small_sphere_in_water_um2_per_um3": {"400 to 700 nm": 23, "700 to 1350 nm": 2.0}, "mean_interband_ε2_from_800_to_2500_nm": 14}, "structure": {"cell": {"a": 5.338, "c": 4.235}, "sites": [["Cu", "3j", 0.5096, 0.4904, 0], ["Cu", "3k", 0.833, 0.167, 0.5], ["Al", "1a", 0, 0, 0], ["Sn", "1d", "1/3", "2/3", 0.5]], "relaxed_in": "r²SCAN", "starting_structure": "a calculated one from the Alexandria database"}, "ground_state": {"method": "r²SCAN", "program": "dft", "energy_above_hull_meV_per_atom": 45, "magnetic_order": "none"}, "notes_on_the_results": {"notes": ["The free electrons' plasma energy is 7.86 eV (7.7 across c and 8.2 along c). The mean ε₁ first rises through zero at 2.10 eV, but with an ε₂ of 6.3 that is too damped to count as a plasmon. The lowest zero that is sharp, or has little loss, is the plasmon at 14.65 eV. By axis, the lowest plasmons are: 2.09 eV across c and none under 8 eV (a zero at 2.15 eV is too damped) along c.", "Up to 8 eV, the mean ε₂ of the transitions between bands has a local peak of 17 at 2.5 eV. It is already over 1 at 0.3 eV, the lowest energy that is looked at, so no onset is given. A clear window, in which it stays under 1 just above the plasmon, is looked for only where the plasmon lies under 5 eV.", "At 633 nm, by axis, ε is −6.2 + 2.7i across c and −4.1 + 7.6i along c. Depending on the polarisation, it reflects 76% across c and 52% along c, a contrast of 24 points.", "Between 0.5 and 5 eV, a small sphere of it in water absorbs with its most prominent peak at 2.01 eV, where its cross-section for each volume is 57 μm² per μm³ and ε is −3.9 + 2.9i for the polarisation that absorbs most. By 5 eV that cross-section has risen further, to 73. The sphere's plasmon needs ε₁ near −3.5 and a small ε₂.", "From 2.33 eV to 2.45 eV, ε₁ is negative for one polarisation and positive for another. But to count as hyperbolic it has to be larger in size than ε₂ in both, and no such range is 0.05 eV wide. Within that stretch it comes nearest at 2.41 eV, where ε is 1.8 + 18i across c and −1.7 + 17i along c.", "The remaining notes are on the crystal's structure and ground state.", "The crystal's relaxation began in space group Amm2 with 8 atoms in the primitive cell, and ended within 0.03 Å of the higher symmetry of space group P-6m2."]}, "run_times": {"this_property": ["r²SCAN single point with independent-particle optics (8 atoms, 576 k-points, 144-point k-mesh for the optics, 101 bands, k·p interpolation between the k-points): 1.9 min on 4 vCPUs (Intel Xeon)."]}}